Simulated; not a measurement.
{"formula": "Ba2Ge5Si3O18", "space_group": "P-6", "property": "Raman spectrum", "method": {"name": "harmonic modes at Γ, from force constants, Born charges and Raman tensors by perturbation theory in r²SCAN, with Placzek's formula for a powder's areas at 532 nm and 300 K, off resonance", "program": "The DFT code, with our own scripts for the modes, their symmetries and their areas", "known_error": "In our tests on 40 insulators, half of 110 measured Raman lines were met within 1.4%, and nine in ten within 7%; the line of largest area was the one that is measured strongest in 8 of 10 crystals (whose spectra we took from memory), and no efficiency was set against a measured one."}, "notes": ["Strongest means of largest area. Widths aren't calculated, and a narrow line may stand taller.", "Only a few kinds of bond are examined in naming a mode's motion, so it may also stretch others.", "Stability away from Γ wasn't calculated.", "The remaining notes are on the crystal's structure and ground state.", "The gap in r²SCAN is typically 20 to 30% too narrow, by our tests."], "caution": "Some of these results are doubtful; see the notes after them.", "structure": {"cell": {"a": 6.692, "c": 9.763}, "sites": [["Ba", "2g", 0, 0, 0.2532], ["Ge", "2h", "1/3", "2/3", 0.2579], ["Ge", "3j", 0.4496, 0.0247, 0], ["Si", "3k", 0.457, 0.4153, 0.5], ["O", "3j", 0.3845, 0.2518, 0], ["O", "3k", 0.4105, 0.1481, 0.5], ["O", "6l", 0.0987, 0.6666, 0.3628], ["O", "6l", 0.1152, 0.4237, 0.1487]], "relaxed_in": "r²SCAN", "starting_structure": "a calculated one from the Materials Project"}, "values": {"lines_allowed_by_symmetry": 43, "strongest_line_cm-1": 535, "strongest_line_percent_of_area": 25, "strongest_line_efficiency_1e-9_per_cm_per_sr": 47, "total_efficiency_1e-9_per_cm_per_sr": 180, "lines": [{"frequency_cm-1": 69, "symmetry": "E″", "area_percent_of_strongest": 8, "kinetic_energy_and_motion": "Ba 60%, O 28%"}, {"frequency_cm-1": 73, "symmetry": "A′", "area_percent_of_strongest": "<1", "kinetic_energy_and_motion": "Ba 92%"}, {"frequency_cm-1": 86, "symmetry": "E″", "area_percent_of_strongest": 3, "kinetic_energy_and_motion": "O 58%, Ba 30%"}, {"frequency_cm-1": 106, "symmetry": "E′", "area_percent_of_strongest": 8, "kinetic_energy_and_motion": "Ba 70%, Ge 17%"}, {"frequency_cm-1": 134, "symmetry": "E′", "area_percent_of_strongest": 7, "kinetic_energy_and_motion": "O 45%, Ge 36%, Si 17%"}, {"frequency_cm-1": 149, "symmetry": "E″", "area_percent_of_strongest": 6, "kinetic_energy_and_motion": "O 65%, Ge 32%"}, {"frequency_cm-1": 165, "symmetry": "A′", "area_percent_of_strongest": "<1", "kinetic_energy_and_motion": "Ge 76%, O 17%"}, {"frequency_cm-1": 180, "symmetry": "E″", "area_percent_of_strongest": 1, "kinetic_energy_and_motion": "O 61%, Ge 33%"}, {"frequency_cm-1": 202, "symmetry": "A′", "area_percent_of_strongest": 7, "kinetic_energy_and_motion": "O 70%, Ge 18%"}, {"frequency_cm-1": 203, "symmetry": "E′", "area_percent_of_strongest": 6, "kinetic_energy_and_motion": "Ge 49%, O 46%"}, {"frequency_cm-1": 212, "symmetry": "E″", "area_percent_of_strongest": 9, "kinetic_energy_and_motion": "O 65%, Ge 28%"}, {"frequency_cm-1": 230, "symmetry": "E″", "area_percent_of_strongest": 4, "kinetic_energy_and_motion": "O 85%"}, {"frequency_cm-1": 244, "symmetry": "E′", "area_percent_of_strongest": 1, "kinetic_energy_and_motion": "O 48%, Ge 46%"}, {"frequency_cm-1": 266, "symmetry": "A′", "area_percent_of_strongest": 13, "kinetic_energy_and_motion": "O 45%, Ge 43%"}, {"frequency_cm-1": 276, "symmetry": "E′", "area_percent_of_strongest": 4, "kinetic_energy_and_motion": "O 78%"}, {"frequency_cm-1": 284, "symmetry": "A′", "area_percent_of_strongest": 2, "kinetic_energy_and_motion": "Ge 51%, O 30%, Si 19%"}, {"frequency_cm-1": 337, "symmetry": "E″", "area_percent_of_strongest": 1, "kinetic_energy_and_motion": "O 60%, Ge 33%"}, {"frequency_cm-1": 349, "symmetry": "A′", "area_percent_of_strongest": 3, "kinetic_energy_and_motion": "O 70%, Si 26%"}, {"frequency_cm-1": 358, "symmetry": "E′", "area_percent_of_strongest": 1, "kinetic_energy_and_motion": "O 60%, Ge 29%"}, {"frequency_cm-1": 402, "symmetry": "A′", "area_percent_of_strongest": 7, "kinetic_energy_and_motion": "Ge 68%, O 31%"}, {"frequency_cm-1": 403, "symmetry": "E′", "area_percent_of_strongest": "<1", "kinetic_energy_and_motion": "O 82%, Si 16%"}, {"frequency_cm-1": 407, "symmetry": "E″", "area_percent_of_strongest": 4, "kinetic_energy_and_motion": "O 88%"}, {"frequency_cm-1": 433, "symmetry": "E′", "area_percent_of_strongest": 1, "kinetic_energy_and_motion": "O 82%"}, {"frequency_cm-1": 466, "symmetry": "E″", "area_percent_of_strongest": 9, "kinetic_energy_and_motion": "O 85%"}, {"frequency_cm-1": 467, "symmetry": "E′", "area_percent_of_strongest": 5, "kinetic_energy_and_motion": "O 74%, Ge 17%"}, {"frequency_cm-1": 506, "symmetry": "A′", "area_percent_of_strongest": 69, "kinetic_energy_and_motion": "O 93%"}, {"frequency_cm-1": 515, "symmetry": "A′", "area_percent_of_strongest": 21, "kinetic_energy_and_motion": "O 91%"}, {"frequency_cm-1": 534, "symmetry": "E″", "area_percent_of_strongest": 4, "kinetic_energy_and_motion": "O 58%, Si 27%"}, {"frequency_cm-1": 535, "symmetry": "A′", "area_percent_of_strongest": 100, "kinetic_energy_and_motion": "O 88%"}, {"frequency_cm-1": 551, "symmetry": "E′", "area_percent_of_strongest": 2, "kinetic_energy_and_motion": "O 63%, Ge 37%"}, {"frequency_cm-1": 564, "symmetry": "A′", "area_percent_of_strongest": 23, "kinetic_energy_and_motion": "O 94%"}, {"frequency_cm-1": 637, "symmetry": "A′", "area_percent_of_strongest": 3, "kinetic_energy_and_motion": "Si 60%, O 35%"}, {"frequency_cm-1": 744, "symmetry": "E′", "area_percent_of_strongest": "<1", "kinetic_energy_and_motion": "Si 59%, O 41%; stretches Si–O"}, {"frequency_cm-1": 786, "symmetry": "E′", "area_percent_of_strongest": "<1", "kinetic_energy_and_motion": "O 87%"}, {"frequency_cm-1": 803, "symmetry": "E″", "area_percent_of_strongest": 9, "kinetic_energy_and_motion": "O 84%"}, {"frequency_cm-1": 819, "symmetry": "A′", "area_percent_of_strongest": 14, "kinetic_energy_and_motion": "O 92%"}, {"frequency_cm-1": 894, "symmetry": "A′", "area_percent_of_strongest": 15, "kinetic_energy_and_motion": "O 90%"}, {"frequency_cm-1": 899, "symmetry": "E′", "area_percent_of_strongest": "<1", "kinetic_energy_and_motion": "O 96%"}, {"frequency_cm-1": 952, "symmetry": "E′", "area_percent_of_strongest": "<1", "kinetic_energy_and_motion": "O 73%, Si 26%; stretches Si–O"}, {"frequency_cm-1": 954, "symmetry": "A′", "area_percent_of_strongest": 2, "kinetic_energy_and_motion": "O 79%, Si 21%; stretches Si–O"}, {"frequency_cm-1": 989, "symmetry": "E″", "area_percent_of_strongest": 9, "kinetic_energy_and_motion": "O 64%, Si 35%; stretches Si–O"}, {"frequency_cm-1": 1016, "symmetry": "E′", "area_percent_of_strongest": "<1", "kinetic_energy_and_motion": "O 87%; stretches Si–O"}, {"frequency_cm-1": 1051, "symmetry": "A′", "area_percent_of_strongest": 7, "kinetic_energy_and_motion": "O 74%, Si 25%; stretches Si–O"}], "optical_modes_by_where_symmetry_allows_them": {"Raman": "16A′ + 12E″", "infrared": "11A″", "Raman and infrared": "15E′"}, "mean_electronic_permittivity": 2.94}, "ground_state": {"method": "r²SCAN", "program": "dft", "energy_above_hull_meV_per_atom": 12, "magnetic_order": "none"}, "notes_on_the_results": {"notes": ["The line at 506 cm⁻¹ is 69% as strong as the strongest, so the calculation's error could make them change places.", "In the vibration at 535 cm⁻¹, with the largest move of an atom taken as 0.1 Å, the first-order changes of length include −0.02 to +0.02 Å for Si–O (1.61 to 1.66 Å long), −0.01 to +0.05 Å for Ge–O (1.73 to 1.88 Å long, and changing most at 1.87) and −0.09 to −0.07 Å for Ba–O (2.74 to 2.83 Å long, and changing most at 2.83).", "For the three strongest lines, the sites with at least 15% of the kinetic energy are: O3 (58%) and O4 (28%) in the A′ line at 535 cm⁻¹; O1 (90%) in the A′ line at 506 cm⁻¹; O2 (87%) in the A′ line at 564 cm⁻¹. An element's sites are numbered in the structure's order.", "Polar modes are given at their transverse frequencies, with only the Raman area that is scattered within about 15 cm⁻¹ of those. Their longitudinal and oblique waves scatter at other frequencies, up to 1132 cm⁻¹, and are left out of the lines, the total and the shares."]}, "run_times": {"this_property": ["r²SCAN DFPT Γ-point phonons, permittivity and Born charges with their ground state (28 atoms, 48 k-points, further k-points of its own for the field's response): 59 s on 16 vCPUs (AMD EPYC).", "r²SCAN DFPT Raman tensors and χ⁽²⁾ with their ground state (28 atoms, 18 k-points, further k-points of its own for the field's response): 83 s on 16 vCPUs (AMD EPYC).", "Together these used 38 vCPU-minutes."]}}